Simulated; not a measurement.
{"formula": "Cs2PuBr6", "space_group": "Fm-3m", "property": "electric field gradients and quadrupole couplings", "method": {"name": "r²SCAN+U (U = 1 eV on Pu)", "program": "dft", "known_error": "In our tests on 74 crystals, none a known magnet or with a U, 83 quadrupole couplings lay typically 10% from the measured ones, but small ones can be far off, and in four salts with nearly degenerate d orbitals Fe's Mössbauer splittings were mostly 1.6 to 3 times too large."}, "notes": ["The gradients are for atoms at rest. Vzz is the tensor's principal value of largest size. A coupling is the size of eQVzz/h, for the isotope's tabulated quadrupole moment Q (Stone, IAEA, INDC(NDS)-0833, 2021).", "Spin–orbit coupling is left out, which can move the gradients at and beside Pu. In our tests it moved some heavy elements' by next to nothing, and Bi's in Bi₂Se₃ by over half.", "The gradients are those of the magnetic state, whose order, uneven filling of the orbitals or slight distortion can give a site a gradient or an asymmetry that the structure's symmetry forbids. Where it makes a site's atoms differ, the largest is given. An NQR line leaves out the hyperfine field of that order, which would split it.", "The remaining notes are on the crystal's structure and ground state.", "r²SCAN+U can choose the wrong magnetic order, or give one to a crystal that really has none."], "caution": "The crystal's structure or ground state is in some doubt; see the notes after the results.", "structure": {"cell": {"a": 11.175}, "sites": [["Cs", "8c", 0.25, 0.25, 0.25], ["Pu", "4a", 0, 0, 0], ["Br", "24e", 0.2471, 0, 0]], "relaxed_in": "r²SCAN+U (U = 1 eV on Pu)", "starting_structure": "a calculated one from the Alexandria database"}, "values": {"sites": {"Cs": {"Vzz_1e21_V_per_m2": 0.48, "asymmetry": 0.0, "isotope": "133Cs", "quadrupole_coupling_size_MHz": 0.04, "highest_NQR_line_MHz": 0.009}, "Pu": {"Vzz_1e21_V_per_m2": null}, "Br": {"Vzz_1e21_V_per_m2": 9.52, "asymmetry": 0.13, "Vzz_axis": "towards a neighbouring Pu", "isotope": "79Br", "quadrupole_coupling_size_MHz": 71.1, "highest_NQR_line_MHz": 35.6}}}, "ground_state": {"method": "r²SCAN+U", "program": "dft", "energy_above_hull_meV_per_atom": 0, "magnetic_order": "antiferromagnetic"}, "notes_on_the_results": {"notes": ["In 10²¹ V/m², Vzz comes out as −20.0 (asymmetry 0.00) at Pu. That isn't given as a value, since the f shell may be partly filled, and this calculation can't be relied on for which of its orbitals are filled.", "Among the atoms of Br, Vzz lies along 3 different directions.", "By Löwdin's projections, Br's p orbital along the axis of Vzz holds 1.70 electrons, and the two across it 1.80 each on average. These counts move charge from anions to cations, so they compare only between sites with like neighbours, and to about 0.03 electron. In our tests an imbalance of under 0.2 electron followed the gradient poorly.", "The remaining notes are on the crystal's structure and ground state.", "The ground state's moments on plutonium are the spins alone, without the orbital moments that spin–orbit coupling brings. The real moments on plutonium, and their order, may be quite different, or they may vanish.", "The spins lie 7.9 Å or more apart and hardly couple, so they would be paramagnetic at all but the lowest temperatures.", "An order of the f orbitals strains the crystal by up to 1.1% and shifts atoms by up to 0.02 Å, which is averaged out in the structure that is given.", "The electrons with a U may settle in several states, and this is the lowest that a search found in this cell. An order of f orbitals can distort a crystal far more here than it really does."]}, "run_times": {"this_property": ["r²SCAN+U single point with electric field gradients (18 atoms, 64 k-points, spin-polarised): 38 s on 16 vCPUs (Intel Xeon).", "r²SCAN+U single point (18 atoms, 64 k-points, spin-polarised): 58 s on 16 vCPUs (Intel Xeon).", "Together these used 26 vCPU-minutes."]}}